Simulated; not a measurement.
{"material": "amorphous Al₇₅Zr₂₅ oxide", "family": "silicate glasses and oxynitrides", "design": {"base": "Al", "second": "Zr", "second_percent": 25, "third": null, "third_percent": 0, "fourth": null, "fourth_percent": 0, "nitrogen": 0}, "nominal_atomic_percent": {"Al": 28.57, "O": 61.9, "Zr": 9.52}, "method": "One cell of this glass, which learned potentials quenched from the melt and DFT then relaxed. One cell's values scatter about the glass's. Springs kept the hot anions from pairing. So fast a quench leaves more disorder than a real glass has, and the composition may really crystallise or unmix. VASP then calculated the cells in r²SCAN+rVV10 at one k-point, without spin. A cell counts as relaxed if no force is over 0.15 eV/Å. A learned potential proposes how the ions follow a strain or a field, and directions in which it slides are pinned. That can leave one cell's modulus a fifth too high. The moduli are Voigt's averages, an upper bound. Neighbours are counted within 1.32 times the cation's usual distance to its three nearest anions, and their means are over the cations. The mean bond length averages each kind of bond's median. The formation energy is from the elements' crystals and molecules, whose runs had their own cutoff and k-meshes, with no correction. The electrons' responses are plain r²SCAN's. The spectrum is of independent electrons on a finer mesh, with the empty bands raised by HSE06's shift. Tauc's line is fitted where α is 30,000 to 200,000 per cm, and no gap is given where it ends well below the cells' lowest transitions. The index is at 633 nm, from ε∞ in a finite field, with that spectrum's dispersion.", "check_against_measurements": {"summary": "Against measurements on dense films and bulk glasses of oxides and oxynitrides, this method's mean error, and its root-mean-square error in a change, were: density 1% low and 5% (45 cases); Young's modulus 18% low and 21% (29 cases); index 1% high and 3% (34 cases); dielectric constant κ 3% low and 37% (76 cases); Tauc gap 13% low and 23% (31 cases, and 1 with no value). Over amorphous materials of all sorts, they were 1% high and 2% for 50 bond lengths, and 1% high and 13% for 53 coordination numbers. No formation energy or thermal conductivity was compared.", "properties": {"density": {"bar": "met", "least_change_taken_as_resolved": "12%"}, "Young's modulus": {"bar": "missed, with an error in a change of 21% (23% among films), against a bar of 11% and 64% for predicting no change", "least_change_taken_as_resolved": "26%"}, "refractive index": {"bar": "missed, with an error in a change of 4.1% among films, against a bar of 3.5% and 19% for predicting no change", "least_change_taken_as_resolved": "7%"}, "dielectric constant κ": {"bar": "missed, with an error in a change of 37% (45% among films), against a bar of 15% and 90% for predicting no change", "least_change_taken_as_resolved": "57%"}, "Tauc gap": {"bar": "missed, with an error in a change of 23%, against a bar of 9% and 39% for predicting no change", "least_change_taken_as_resolved": "26%"}, "mean bond length": {"bar": "missed, with an error in a change of 2.7% among films, against a bar of 2% and 22% for predicting no change", "least_change_taken_as_resolved": "4%"}, "mean coordination number": {"bar": "missed, with an error in a change of 13% (15% among films), against a bar of 10% and 69% for predicting no change", "least_change_taken_as_resolved": "17%"}}}, "atoms_in_the_cell": {"Al": 28, "O": 60, "Zr": 9}, "density_g_per_cm3": 3.729, "youngs_modulus_gpa": 150.657, "mean_coordination": 4.919, "mean_bond_length_angstrom": 1.899, "formation_energy_ev_per_atom": -3.297, "static_dielectric_constant": 11.394, "refractive_index": 1.806, "tauc_gap_ev": 5.482, "bulk_modulus_gpa": 127.565, "shear_modulus_gpa": 57.804, "electronic_dielectric_constant": 3.188, "hse06_gap_between_levels_at_gamma_ev": 5.091, "failures": [], "structure_from_the_learned_potential": {"cubic_cell_side_angstrom": 10.424, "positions_angstrom": {"Al": [[4.108, 2.759, 8.008], [8.603, 1.696, 0.108], [2.559, 1.314, 5.358], [1.956, 8.315, 0.961], [4.352, 10.207, 7.066], [1.116, 5.361, 1.786], [1.978, 8.317, 8.188], [7.089, 8.802, 1.29], [5.681, 7.14, 7.353], [6.656, 3.726, 9.189], [8.134, 1.112, 3.176], [2.64, 0.651, 1.976], [3.776, 5.269, 3.095], [6.264, 4.477, 1.572], [2.843, 0.67, 9.257], [4.564, 9.385, 1.023], [8.971, 4.068, 1.222], [10.145, 1.368, 5.202], [2.169, 8.058, 3.555], [1.141, 2.515, 10.056], [2.944, 6.476, 5.87], [7.705, 7.231, 9.294], [5.461, 4.572, 5.718], [0.651, 9.017, 6.008], [10.37, 9.838, 9.279], [1.378, 2.947, 3.013], [7.606, 8.859, 6.532], [8.343, 5.506, 7.058]], "O": [[8.979, 6.67, 3.737], [7.203, 4.623, 5.437], [4.661, 6.069, 6.385], [9.083, 6.257, 8.576], [3.631, 8.791, 4.265], [1.55, 2.019, 1.44], [0.85, 2.7, 4.739], [7.358, 4.461, 0.173], [8.843, 0.108, 9.855], [9.715, 4.914, 6.103], [2.048, 5.107, 6.36], [9.834, 2.918, 0.036], [7.938, 7.56, 0.523], [3.039, 6.469, 4.12], [1.516, 7.046, 2.119], [2.866, 2.433, 9.356], [5.87, 6.738, 9.061], [4.445, 0.328, 2.403], [10.32, 4.091, 2.64], [7.697, 4.59, 2.548], [7.183, 2.021, 9.448], [6.469, 1.096, 3.964], [1.017, 0.802, 9.439], [7.276, 0.49, 6.841], [4.802, 5.535, 1.604], [0.914, 8.409, 10.0], [2.524, 6.7, 8.713], [5.417, 3.1, 6.686], [9.255, 8.955, 5.909], [3.245, 10.422, 0.367], [5.606, 8.476, 2.236], [7.98, 9.781, 2.408], [6.043, 9.701, 0.087], [2.183, 5.226, 0.275], [7.703, 4.035, 7.827], [2.136, 7.924, 6.44], [4.905, 4.117, 9.092], [4.183, 0.548, 5.505], [7.05, 8.769, 4.81], [4.792, 1.008, 8.318], [7.78, 8.781, 8.366], [10.101, 5.484, 0.656], [0.405, 9.064, 7.786], [5.494, 8.881, 7.08], [3.017, 9.73, 8.127], [0.818, 3.965, 8.707], [1.966, 9.467, 2.294], [5.424, 2.953, 1.748], [2.78, 1.754, 3.579], [3.636, 7.88, 0.479], [9.572, 0.352, 3.912], [0.645, 8.347, 4.356], [2.346, 4.375, 2.697], [4.725, 4.186, 4.155], [7.315, 6.932, 6.759], [8.552, 2.506, 4.538], [8.253, 2.113, 1.749], [1.157, 0.302, 5.681], [2.722, 2.443, 6.746], [9.65, 2.078, 6.79]], "Zr": [[6.815, 0.106, 8.819], [0.572, 5.818, 9.345], [5.353, 9.522, 3.988], [3.976, 5.965, 10.064], [7.662, 2.475, 6.375], [8.877, 4.782, 4.149], [0.916, 3.632, 6.688], [9.034, 8.654, 3.906], [4.911, 2.167, 3.369]]}}, "structure_relaxed_by_dft": {"cubic_cell_side_angstrom": 10.414, "positions_angstrom": {"Al": [[4.106, 2.764, 7.995], [8.607, 1.695, 0.114], [2.561, 1.315, 5.347], [1.957, 8.303, 0.965], [4.352, 10.196, 7.051], [1.104, 5.356, 1.785], [1.979, 8.308, 8.184], [7.082, 8.784, 1.287], [5.669, 7.132, 7.331], [6.653, 3.723, 9.186], [8.129, 1.11, 3.167], [2.638, 0.655, 1.97], [3.768, 5.265, 3.091], [6.249, 4.474, 1.579], [2.863, 0.679, 9.244], [4.557, 9.371, 1.034], [8.952, 4.07, 1.22], [10.13, 1.368, 5.189], [2.165, 8.047, 3.559], [1.145, 2.521, 10.039], [2.939, 6.467, 5.871], [7.687, 7.224, 9.278], [5.457, 4.563, 5.706], [0.649, 9.014, 6.008], [10.37, 9.83, 9.276], [1.378, 2.941, 3.003], [7.596, 8.857, 6.523], [8.331, 5.497, 7.046]], "O": [[8.983, 6.661, 3.738], [7.201, 4.613, 5.436], [4.656, 6.05, 6.374], [9.066, 6.252, 8.565], [3.624, 8.775, 4.277], [1.55, 2.017, 1.435], [0.847, 2.701, 4.727], [7.345, 4.464, 0.18], [8.839, 0.105, 9.849], [9.709, 4.909, 6.103], [2.041, 5.1, 6.363], [9.83, 2.921, 0.037], [7.922, 7.54, 0.518], [3.03, 6.458, 4.122], [1.521, 7.037, 2.123], [2.872, 2.444, 9.346], [5.854, 6.737, 9.043], [4.441, 0.32, 2.411], [10.313, 4.081, 2.627], [7.677, 4.591, 2.559], [7.185, 2.025, 9.451], [6.475, 1.095, 3.974], [1.028, 0.804, 9.42], [7.248, 0.485, 6.836], [4.788, 5.528, 1.604], [0.915, 8.402, 9.996], [2.52, 6.69, 8.707], [5.41, 3.092, 6.675], [9.245, 8.977, 5.902], [3.251, 0.002, 0.366], [5.608, 8.467, 2.243], [7.977, 9.778, 2.388], [6.033, 9.679, 0.085], [2.167, 5.218, 0.276], [7.689, 4.028, 7.819], [2.133, 7.915, 6.438], [4.905, 4.115, 9.078], [4.189, 0.554, 5.488], [7.059, 8.758, 4.795], [4.783, 1.009, 8.311], [7.758, 8.775, 8.356], [10.075, 5.493, 0.66], [0.404, 9.05, 7.783], [5.482, 8.863, 7.032], [3.028, 9.715, 8.124], [0.81, 3.961, 8.698], [1.972, 9.458, 2.298], [5.409, 2.946, 1.74], [2.778, 1.756, 3.574], [3.634, 7.87, 0.486], [9.575, 0.353, 3.892], [0.643, 8.339, 4.36], [2.339, 4.375, 2.696], [4.723, 4.183, 4.145], [7.308, 6.926, 6.749], [8.549, 2.494, 4.53], [8.243, 2.12, 1.747], [1.159, 0.306, 5.675], [2.724, 2.437, 6.738], [9.633, 2.072, 6.781]], "Zr": [[6.811, 0.116, 8.826], [0.56, 5.82, 9.341], [5.349, 9.509, 3.999], [3.969, 5.95, 10.054], [7.64, 2.465, 6.357], [8.884, 4.773, 4.144], [0.911, 3.616, 6.688], [9.029, 8.652, 3.897], [4.912, 2.161, 3.372]]}}, "run_times": ["melt and quench on the learned potential PET-MAD-S 1.6 (with VASP's single points, to correct its pressure), 5 runs (97 to 100 atoms): 5,028 to 6,593 s each on 4 vCPUs (AMD EPYC, Intel Xeon).", "r²SCAN+rVV10 relaxation in VASP, 6 runs (97 to 100 atoms): 189 to 270 s each on 16 vCPUs (AMD EPYC, Intel Xeon).", "r²SCAN response to a field in VASP, 4 runs (97 to 100 atoms): 802 to 1,256 s each on 16 vCPUs (AMD EPYC, Intel Xeon).", "r²SCAN+rVV10 force constants in VASP, 4 runs (97 to 100 atoms): 506 to 640 s each on 16 vCPUs (AMD EPYC).", "r²SCAN+rVV10 elastic constants in VASP, 6 runs (97 to 100 atoms): 415 to 946 s each on 16 vCPUs (AMD EPYC).", "HSE06 levels in VASP, 4 runs (97 to 100 atoms): 109 to 171 s each on 16 vCPUs (AMD EPYC, Intel Xeon).", "r²SCAN optical spectrum in VASP, 4 runs (97 to 100 atoms): 413 to 629 s each on 16 vCPUs (AMD EPYC, Intel Xeon).", "melt and quench on the learned potential PET-MAD-S 1.6 (100 atoms): 10,205 s on 4 vCPUs (AMD EPYC)."]}